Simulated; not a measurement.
{"material": "amorphous Hf₀.₅Nb₀.₅O₁.₆₄N₀.₄₁ on GaN", "family": "amorphous insulators on GaN and silicon carbide", "design": {"channel": "GaN", "host": "Nb", "guest": "Hf", "share": 0.5, "nitrogen": 0.2}, "what": "one periodic stack of amorphous Hf₀.₅Nb₀.₅O₁.₆₄N₀.₄₁ and GaN(0001), with two interfaces", "formula": "Ga120Hf18Nb18H18N136O66", "method": "Quenched from the melt with the learned potential PET-MAD, and partly relaxed in r²SCAN with the channel's inner planes held. The barriers use this stack's line-up, HSE06 edges for the channel, and dielectric-dependent PBE0 edges for the vibrating glass. The channel is two mirrored halves, whose backs are capped with hydrogen and face each other across a gap.", "check_against_measurements": {"summary": "Barriers for holes were compared with 18 photoemission values from three groups, mostly of simple oxides on GaN. A change of insulator within one group's values was 0.63 eV off, against 1.03 eV for predicting no change, but among the metal oxides alone it was hardly better than predicting no change. Barriers for electrons failed the same check (1.6 eV off, no better than no change), and oxynitrides, the interface's own dipole and the other properties are unchecked.", "properties": {"barrier for holes": {"bar": "missed, with an error in a change of 0.63 eV, where 0.5 was allowed and predicting no change gives 1.03", "least_change_taken_as_resolved": "0.65 eV"}}, "failed": {"barrier for electrons": "an error in a change of 1.63 eV, against a bar of 0.50 and 1.60 for predicting no change"}}, "known_limit": "Against 12 measured cases on GaN and SiC, ten of this method's conduction edges were within about 0.8 eV, as often high as low. MgO's was about 3 eV too low, and that of an oxide of Al and Ti 1.5 eV too high. So a change in the barrier for electrons between insulators was no better than predicting none.", "caveats": ["By our own rule, a cell is partly crystallised if its cations' strongest Bragg peak is over half a perfect crystal's. Glassy ones have 0.15 to 0.4 of it, and some lie between.", "The hybrid's gaps of these glasses can miss those of real films by about 2 eV either way. Silica's is 9.9 eV against a measured 8.9 (Afanas'ev and Stesmans, 2000), and MgO's barriers on GaN are 2.3 eV for holes and 0.1 for electrons, against a measured 1.2 and 2.8 (Supardan and colleagues, 2019)."], "against_photoemission": "This very pair wasn't compared. In the check's HfO₂ on GaN, the barrier for holes is 0.31 eV above the median of 2 series of measurements (whose values span 1.3 eV). Nitrogen moves the valence edge, and this design may miss by another amount.", "quench_ps": 13.8, "partly_crystallised": false, "strongest_bragg_peak_of_the_cations": 0.279, "barriers_ev": {"electrons": 0.477, "holes": 0.158}, "r2scan_gap_at_one_k_point_ev": 2.04, "largest_force_left_ev_angstrom": 0.082, "structure_from_learned_potential": {"lattice_angstrom": [[9.567, 5.524, 0.0], [-9.567, 5.524, 0.0], [0.0, 0.0, 46.367]], "sites_fractional": [["Ga", 0.9992, 0.5019, 0.6028], ["Ga", 0.1598, 0.8347, 0.6033], ["Ga", 0.997, 0.0029, 0.6053], ["Ga", 0.1613, 0.3346, 0.603], ["Ga", 0.3292, 0.6714, 0.6042], ["Ga", 0.3263, 0.1681, 0.6058], ["Ga", 0.4899, 0.4984, 0.6042], ["Ga", 0.6632, 0.838, 0.6046], ["Ga", 0.4984, 0.0024, 0.5983], ["Ga", 0.6623, 0.3452, 0.6077], ["Ga", 0.8288, 0.6715, 0.605], ["Ga", 0.8341, 0.1693, 0.6056], ["N", 0.1643, 0.671, 0.59], ["N", 0.3305, 0.0023, 0.5916], ["N", 0.1612, 0.1663, 0.5904], ["N", 0.3282, 0.505, 0.5906], ["N", 0.4974, 0.8357, 0.5898], ["N", 0.4935, 0.3324, 0.5912], ["N", 0.6585, 0.6681, 0.5914], ["N", 0.8307, 0.0022, 0.5911], ["N", 0.6658, 0.1744, 0.5939], ["N", 0.8315, 0.5047, 0.5918], ["N", 0.9942, 0.8364, 0.5907], ["N", 0.994, 0.3336, 0.5897], ["Ga", 0.1666, 0.667, 0.5485], ["Ga", 0.3314, 0.0005, 0.5484], ["Ga", 0.1657, 0.1662, 0.5488], ["Ga", 0.3329, 0.5006, 0.5487], ["Ga", 0.4998, 0.832, 0.5479], ["Ga", 0.4992, 0.333, 0.5493], ["Ga", 0.6656, 0.6667, 0.5492], ["Ga", 0.8337, 0.0004, 0.5492], ["Ga", 0.669, 0.1701, 0.5492], ["Ga", 0.833, 0.5008, 0.5494], ["Ga", 0.9985, 0.8337, 0.5488], ["Ga", 0.9995, 0.3332, 0.5484], ["N", 0.0, 0.5, 0.5353], ["N", 0.1667, 0.8333, 0.5353], ["N", 0.0, 0.0, 0.5353], ["N", 0.1667, 0.3333, 0.5353], ["N", 0.3333, 0.6667, 0.5353], ["N", 0.3333, 0.1667, 0.5353], ["N", 0.5, 0.5, 0.5353], ["N", 0.6667, 0.8333, 0.5353], ["N", 0.5, 0.0, 0.5353], ["N", 0.6667, 0.3333, 0.5353], ["N", 0.8333, 0.6667, 0.5353], ["N", 0.8333, 0.1667, 0.5353], ["Ga", 0.0, 0.5, 0.4931], ["Ga", 0.1667, 0.8333, 0.4931], ["Ga", 0.0, 0.0, 0.4931], ["Ga", 0.1667, 0.3333, 0.4931], ["Ga", 0.3333, 0.6667, 0.4931], ["Ga", 0.3333, 0.1667, 0.4931], ["Ga", 0.5, 0.5, 0.4931], ["Ga", 0.6667, 0.8333, 0.4931], ["Ga", 0.5, 0.0, 0.4931], ["Ga", 0.6667, 0.3333, 0.4931], ["Ga", 0.8333, 0.6667, 0.4931], ["Ga", 0.8333, 0.1667, 0.4931], ["N", 0.1667, 0.6667, 0.4793], ["N", 0.3333, 1.0, 0.4793], ["N", 0.1667, 0.1667, 0.4793], ["N", 0.3333, 0.5, 0.4793], ["N", 0.5, 0.8333, 0.4793], ["N", 0.5, 0.3333, 0.4793], ["N", 0.6667, 0.6667, 0.4793], ["N", 0.8333, 1.0, 0.4793], ["N", 0.6667, 0.1667, 0.4793], ["N", 0.8333, 0.5, 0.4793], ["N", 0.0, 0.8333, 0.4793], ["N", 1.0, 0.3333, 0.4793], ["Ga", 0.1667, 0.6667, 0.4371], ["Ga", 0.3333, 1.0, 0.4371], ["Ga", 0.1667, 0.1667, 0.4371], ["Ga", 0.3333, 0.5, 0.4371], ["Ga", 0.5, 0.8333, 0.4371], ["Ga", 0.5, 0.3333, 0.4371], ["Ga", 0.6667, 0.6667, 0.4371], ["Ga", 0.8333, 1.0, 0.4371], ["Ga", 0.6667, 0.1667, 0.4371], ["Ga", 0.8333, 0.5, 0.4371], ["Ga", 0.0, 0.8333, 0.4371], ["Ga", 1.0, 0.3333, 0.4371], ["N", 0.0, 0.5, 0.4233], ["N", 0.1667, 0.8333, 0.4233], ["N", 0.0, 0.0, 0.4233], ["N", 0.1667, 0.3333, 0.4233], ["N", 0.3333, 0.6667, 0.4233], ["N", 0.3333, 0.1667, 0.4233], ["N", 0.5, 0.5, 0.4233], ["N", 0.6667, 0.8333, 0.4233], ["N", 0.5, 0.0, 0.4233], ["N", 0.6667, 0.3333, 0.4233], ["N", 0.8333, 0.6667, 0.4233], ["N", 0.8333, 0.1667, 0.4233], ["Ga", 0.0, 0.5, 0.3811], ["Ga", 0.1667, 0.8333, 0.3811], ["Ga", 0.0, 0.0, 0.3811], ["Ga", 0.1667, 0.3333, 0.3811], ["Ga", 0.3333, 0.6667, 0.3811], ["Ga", 0.3333, 0.1667, 0.3811], ["Ga", 0.5, 0.5, 0.3811], ["Ga", 0.6667, 0.8333, 0.3811], ["Ga", 0.5, 0.0, 0.3811], ["Ga", 0.6667, 0.3333, 0.3811], ["Ga", 0.8333, 0.6667, 0.3811], ["Ga", 0.8333, 0.1667, 0.3811], ["N", 0.1667, 0.6667, 0.3673], ["N", 0.3333, 1.0, 0.3673], ["N", 0.1667, 0.1667, 0.3673], ["N", 0.3333, 0.5, 0.3673], ["N", 0.5, 0.8333, 0.3673], ["N", 0.5, 0.3333, 0.3673], ["N", 0.6667, 0.6667, 0.3673], ["N", 0.8333, 1.0, 0.3673], ["N", 0.6667, 0.1667, 0.3673], ["N", 0.8333, 0.5, 0.3673], ["N", 0.0, 0.8333, 0.3673], ["N", 1.0, 0.3333, 0.3673], ["H", 0.3333, 1.0, 0.3453], ["H", 0.1667, 0.1667, 0.3453], ["H", 0.3333, 0.5, 0.3453], ["H", 0.5, 0.8333, 0.3453], ["H", 0.6667, 0.6667, 0.3453], ["H", 0.6667, 0.1667, 0.3453], ["H", 0.8333, 0.5, 0.3453], ["H", 0.0, 0.8333, 0.3453], ["H", 1.0, 0.3333, 0.3453], ["Ga", 0.9967, 0.4996, 0.9999], ["Ga", 0.1651, 0.8357, 0.9997], ["Ga", 0.0009, 0.0018, 0.0005], ["Ga", 0.166, 0.3377, 0.0037], ["Ga", 0.332, 0.6708, 0.0002], ["Ga", 0.3344, 0.1736, 0.9974], ["Ga", 0.5028, 0.5068, 0.9978], ["Ga", 0.6689, 0.8372, 0.0012], ["Ga", 0.5045, 0.0043, 0.9985], ["Ga", 0.6653, 0.3349, 0.9993], ["Ga", 0.8342, 0.6678, 0.0008], ["Ga", 0.8344, 0.17, 0.0029], ["N", 0.1626, 0.6675, 0.0139], ["N", 0.3357, 0.0048, 0.0112], ["N", 0.1671, 0.1685, 0.0139], ["N", 0.3366, 0.5063, 0.0139], ["N", 0.5008, 0.837, 0.0136], ["N", 0.5, 0.3384, 0.0129], ["N", 0.6677, 0.6695, 0.0132], ["N", 0.8357, 0.0026, 0.0148], ["N", 0.666, 0.1695, 0.0142], ["N", 0.8325, 0.501, 0.0141], ["N", 0.9999, 0.8348, 0.0145], ["N", 0.9993, 0.3376, 0.0154], ["Ga", 0.1657, 0.6665, 0.0558], ["Ga", 0.334, 0.0011, 0.0548], ["Ga", 0.1671, 0.1661, 0.056], ["Ga", 0.3352, 0.5018, 0.056], ["Ga", 0.5, 0.8341, 0.0558], ["Ga", 0.5, 0.3342, 0.0551], ["Ga", 0.6664, 0.6663, 0.0557], ["Ga", 0.8341, 0.0001, 0.0565], ["Ga", 0.6659, 0.1672, 0.0561], ["Ga", 0.8333, 0.4998, 0.0559], ["Ga", 0.0001, 0.8332, 0.0562], ["Ga", 0.9998, 0.3344, 0.0569], ["N", 0.0, 0.5, 0.0698], ["N", 0.1667, 0.8333, 0.0698], ["N", 0.0, 0.0, 0.0698], ["N", 0.1667, 0.3333, 0.0698], ["N", 0.3333, 0.6667, 0.0698], ["N", 0.3333, 0.1667, 0.0698], ["N", 0.5, 0.5, 0.0698], ["N", 0.6667, 0.8333, 0.0698], ["N", 0.5, 0.0, 0.0698], ["N", 0.6667, 0.3333, 0.0698], ["N", 0.8333, 0.6667, 0.0698], ["N", 0.8333, 0.1667, 0.0698], ["Ga", 0.0, 0.5, 0.112], ["Ga", 0.1667, 0.8333, 0.112], ["Ga", 0.0, 0.0, 0.112], ["Ga", 0.1667, 0.3333, 0.112], ["Ga", 0.3333, 0.6667, 0.112], ["Ga", 0.3333, 0.1667, 0.112], ["Ga", 0.5, 0.5, 0.112], ["Ga", 0.6667, 0.8333, 0.112], ["Ga", 0.5, 0.0, 0.112], ["Ga", 0.6667, 0.3333, 0.112], ["Ga", 0.8333, 0.6667, 0.112], ["Ga", 0.8333, 0.1667, 0.112], ["N", 0.1667, 0.6667, 0.1258], ["N", 0.3333, 1.0, 0.1258], ["N", 0.1667, 0.1667, 0.1258], ["N", 0.3333, 0.5, 0.1258], ["N", 0.5, 0.8333, 0.1258], ["N", 0.5, 0.3333, 0.1258], ["N", 0.6667, 0.6667, 0.1258], ["N", 0.8333, 1.0, 0.1258], ["N", 0.6667, 0.1667, 0.1258], ["N", 0.8333, 0.5, 0.1258], ["N", 0.0, 0.8333, 0.1258], ["N", 1.0, 0.3333, 0.1258], ["Ga", 0.1667, 0.6667, 0.168], ["Ga", 0.3333, 1.0, 0.168], ["Ga", 0.1667, 0.1667, 0.168], ["Ga", 0.3333, 0.5, 0.168], ["Ga", 0.5, 0.8333, 0.168], ["Ga", 0.5, 0.3333, 0.168], ["Ga", 0.6667, 0.6667, 0.168], ["Ga", 0.8333, 1.0, 0.168], ["Ga", 0.6667, 0.1667, 0.168], ["Ga", 0.8333, 0.5, 0.168], ["Ga", 0.0, 0.8333, 0.168], ["Ga", 1.0, 0.3333, 0.168], ["N", 0.0, 0.5, 0.1818], ["N", 0.1667, 0.8333, 0.1818], ["N", 0.0, 0.0, 0.1818], ["N", 0.1667, 0.3333, 0.1818], ["N", 0.3333, 0.6667, 0.1818], ["N", 0.3333, 0.1667, 0.1818], ["N", 0.5, 0.5, 0.1818], ["N", 0.6667, 0.8333, 0.1818], ["N", 0.5, 0.0, 0.1818], ["N", 0.6667, 0.3333, 0.1818], ["N", 0.8333, 0.6667, 0.1818], ["N", 0.8333, 0.1667, 0.1818], ["Ga", 0.0, 0.5, 0.2241], ["Ga", 0.1667, 0.8333, 0.2241], ["Ga", 0.0, 0.0, 0.2241], ["Ga", 0.1667, 0.3333, 0.2241], ["Ga", 0.3333, 0.6667, 0.2241], ["Ga", 0.3333, 0.1667, 0.2241], ["Ga", 0.5, 0.5, 0.2241], ["Ga", 0.6667, 0.8333, 0.2241], ["Ga", 0.5, 0.0, 0.2241], ["Ga", 0.6667, 0.3333, 0.2241], ["Ga", 0.8333, 0.6667, 0.2241], ["Ga", 0.8333, 0.1667, 0.2241], ["N", 0.1667, 0.6667, 0.2379], ["N", 0.3333, 1.0, 0.2379], ["N", 0.1667, 0.1667, 0.2379], ["N", 0.3333, 0.5, 0.2379], ["N", 0.5, 0.8333, 0.2379], ["N", 0.5, 0.3333, 0.2379], ["N", 0.6667, 0.6667, 0.2379], ["N", 0.8333, 1.0, 0.2379], ["N", 0.6667, 0.1667, 0.2379], ["N", 0.8333, 0.5, 0.2379], ["N", 0.0, 0.8333, 0.2379], ["N", 1.0, 0.3333, 0.2379], ["H", 0.3333, 1.0, 0.2599], ["H", 0.1667, 0.1667, 0.2599], ["H", 0.3333, 0.5, 0.2599], ["H", 0.5, 0.8333, 0.2599], ["H", 0.6667, 0.6667, 0.2599], ["H", 0.6667, 0.1667, 0.2599], ["H", 0.8333, 0.5, 0.2599], ["H", 0.0, 0.8333, 0.2599], ["H", 1.0, 0.3333, 0.2599], ["Hf", 0.1264, 0.7933, 0.7645], ["O", 0.1733, 0.1371, 0.8009], ["O", 0.4446, 0.2035, 0.7965], ["O", 0.258, 0.2541, 0.7537], ["O", 0.1509, 0.5061, 0.92], ["O", 0.4659, 0.4795, 0.6441], ["Hf", 0.0985, 0.9376, 0.6761], ["Hf", 0.9635, 0.0106, 0.8172], ["Nb", 0.495, 0.776, 0.6751], ["O", 0.4593, 0.8132, 0.8418], ["O", 0.2527, 0.9666, 0.7911], ["O", 0.0779, 0.9576, 0.8446], ["O", 0.6599, 0.4023, 0.6448], ["N", 0.5657, 0.9471, 0.6967], ["O", 0.3038, 0.6873, 0.6968], ["N", 0.6823, 0.5093, 0.9035], ["Nb", 0.5314, 0.6348, 0.7656], ["O", 0.3095, 0.9528, 0.8577], ["O", 0.9297, 0.1674, 0.6945], ["O", 0.6887, 0.865, 0.9615], ["O", 0.1305, 0.8222, 0.6424], ["O", 0.0325, 0.504, 0.642], ["O", 0.3389, 0.7188, 0.643], ["O", 0.3124, 0.7004, 0.962], ["O", 0.1738, 0.7226, 0.7998], ["O", 0.9334, 0.0911, 0.8583], ["O", 0.9205, 0.6625, 0.856], ["N", 0.0313, 0.4918, 0.6949], ["Hf", 0.3187, 0.3576, 0.9407], ["O", 0.9212, 0.9153, 0.6995], ["O", 0.8258, 0.3482, 0.8437], ["Nb", 0.1986, 0.5335, 0.8793], ["O", 0.5772, 0.888, 0.9078], ["Nb", 0.5953, 0.7466, 0.8308], ["O", 0.1067, 0.3561, 0.7515], ["Nb", 0.6234, 0.6355, 0.9069], ["Nb", 0.9704, 0.8269, 0.9357], ["O", 0.941, 0.0669, 0.7506], ["Hf", 0.8891, 0.8716, 0.7466], ["O", 0.6774, 0.7807, 0.7477], ["Nb", 0.6843, 0.9995, 0.9393], ["O", 0.3327, 0.2095, 0.9587], ["O", 0.6332, 0.6341, 0.8031], ["Hf", 0.826, 0.9893, 0.6706], ["N", 0.1597, 0.3354, 0.6431], ["Hf", 0.836, 0.2144, 0.8702], ["N", 0.1862, 0.377, 0.697], ["O", 0.0602, 0.3569, 0.8719], ["O", 0.6797, 0.3492, 0.9604], ["Hf", 0.0861, 0.1919, 0.7236], ["N", 0.2803, 0.2175, 0.8623], ["O", 0.485, 0.3822, 0.6945], ["Hf", 0.3052, 0.3112, 0.6688], ["Hf", 0.7809, 0.4721, 0.8653], ["Hf", 0.4229, 0.4236, 0.8602], ["N", 0.0877, 0.5995, 0.7457], ["Hf", 0.2831, 0.082, 0.8314], ["O", 0.1407, 0.8213, 0.9595], ["Nb", 0.5345, 0.406, 0.8031], ["O", 0.1831, 0.4837, 0.8025], ["O", 0.1609, 0.3528, 0.9639], ["N", 0.593, 0.415, 0.8419], ["O", 0.8497, 0.1709, 0.9633], ["O", 0.3754, 0.5827, 0.7425], ["Hf", 0.0933, 0.1135, 0.8825], ["Nb", 0.1807, 0.693, 0.9353], ["Nb", 0.9315, 0.5593, 0.7205], ["O", 0.9431, 0.8699, 0.7875], ["O", 0.842, 0.1372, 0.9116], ["Nb", 0.1663, 0.3135, 0.7892], ["O", 0.9765, 0.984, 0.646], ["O", 0.8427, 0.6599, 0.9603], ["O", 0.6274, 0.1002, 0.87], ["O", 0.7717, 0.3883, 0.7349], ["O", 0.1405, 0.9727, 0.7428], ["Nb", 0.6514, 0.5488, 0.6665], ["O", 0.0858, 0.9446, 0.9018], ["N", 0.6102, 0.666, 0.8663], ["O", 0.2935, 0.9463, 0.6866], ["O", 0.999, 0.9696, 0.9611], ["O", 0.748, 0.9094, 0.8217], ["N", 0.597, 0.6936, 0.6831], ["O", 0.1866, 0.1336, 0.6943], ["O", 0.9288, 0.7059, 0.7451], ["Nb", 0.269, 0.6597, 0.8202], ["O", 0.7946, 0.6842, 0.6439], ["Nb", 0.3061, 0.1148, 0.7629], ["O", 0.8433, 0.376, 0.901], ["Hf", 0.8173, 0.4859, 0.9351], ["O", 0.9828, 0.4803, 0.9586], ["N", 0.1544, 0.6383, 0.8537], ["Nb", 0.0272, 0.3377, 0.668], ["O", 0.4054, 0.4755, 0.9025], ["O", 0.5534, 0.0242, 0.9589], ["N", 0.2775, 0.7754, 0.9011], ["O", 0.8623, 0.1727, 0.6453], ["O", 0.7415, 0.5392, 0.7012], ["Hf", 0.9969, 0.3064, 0.9354], ["Hf", 0.462, 0.9198, 0.8767], ["O", 0.2908, 0.1531, 0.6444], ["Nb", 0.4243, 0.9804, 0.7145], ["N", 0.462, 0.1637, 0.7332], ["Hf", 0.0996, 0.7887, 0.8755], ["O", 0.1285, 0.2402, 0.916], ["O", 0.4893, 0.5221, 0.9578], ["O", 0.0334, 0.7331, 0.6923], ["N", 0.3694, 0.4001, 0.8102], ["O", 0.335, 0.547, 0.8516], ["N", 0.0023, 0.6799, 0.9144], ["N", 0.5636, 0.4688, 0.7577], ["O", 0.4541, 0.7028, 0.796], ["Hf", 0.1529, 0.6777, 0.6674], ["O", 0.3188, 0.8648, 0.7441], ["Nb", 0.1898, 0.5238, 0.7248], ["Nb", 0.5923, 0.3754, 0.7271], ["O", 0.9941, 0.2051, 0.8049], ["O", 0.6533, 0.8875, 0.6429], ["O", 0.8015, 0.7965, 0.9161]]}, "structure_after_r2scan": {"lattice_angstrom": [[9.567, 5.524, 0.0], [-9.567, 5.524, 0.0], [0.0, 0.0, 46.367]], "sites_fractional": [["Ga", 0.0028, 0.4987, 0.6036], ["Ga", 0.1621, 0.8305, 0.6038], ["Ga", 0.0001, 0.9998, 0.6061], ["Ga", 0.1645, 0.332, 0.6037], ["Ga", 0.3328, 0.6696, 0.6044], ["Ga", 0.3298, 0.1655, 0.6053], ["Ga", 0.4934, 0.4965, 0.6053], ["Ga", 0.6661, 0.836, 0.6046], ["Ga", 0.5002, 0.0004, 0.599], ["Ga", 0.6654, 0.3427, 0.6078], ["Ga", 0.8324, 0.6691, 0.6054], ["Ga", 0.837, 0.1658, 0.6067], ["N", 0.1672, 0.6679, 0.5901], ["N", 0.332, 0.9986, 0.5914], ["N", 0.1637, 0.1634, 0.5905], ["N", 0.3318, 0.5029, 0.591], ["N", 0.5005, 0.8347, 0.5899], ["N", 0.4971, 0.3318, 0.5912], ["N", 0.6619, 0.6659, 0.5918], ["N", 0.8343, 0.0002, 0.5914], ["N", 0.6687, 0.1719, 0.5941], ["N", 0.8354, 0.5027, 0.592], ["N", 0.9975, 0.8341, 0.5909], ["N", 0.9964, 0.33, 0.5901], ["Ga", 0.1668, 0.6667, 0.5487], ["Ga", 0.3317, 0.0001, 0.5486], ["Ga", 0.1657, 0.1657, 0.5491], ["Ga", 0.3334, 0.5003, 0.5491], ["Ga", 0.5001, 0.832, 0.548], ["Ga", 0.4997, 0.3332, 0.5495], ["Ga", 0.6658, 0.6662, 0.5496], ["Ga", 0.8344, 0.0004, 0.5495], ["Ga", 0.6694, 0.1699, 0.5496], ["Ga", 0.8337, 0.5008, 0.5497], ["Ga", 0.999, 0.8336, 0.5492], ["Ga", 0.9997, 0.3328, 0.5488], ["N", 0.0, 0.5, 0.5353], ["N", 0.1667, 0.8333, 0.5353], ["N", 0.0, 0.0, 0.5353], ["N", 0.1667, 0.3333, 0.5353], ["N", 0.3333, 0.6667, 0.5353], ["N", 0.3333, 0.1667, 0.5353], ["N", 0.5, 0.5, 0.5353], ["N", 0.6667, 0.8333, 0.5353], ["N", 0.5, 0.0, 0.5353], ["N", 0.6667, 0.3333, 0.5353], ["N", 0.8333, 0.6667, 0.5353], ["N", 0.8333, 0.1667, 0.5353], ["Ga", 0.0, 0.5, 0.4931], ["Ga", 0.1667, 0.8333, 0.4931], ["Ga", 0.0, 0.0, 0.4931], ["Ga", 0.1667, 0.3333, 0.4931], ["Ga", 0.3333, 0.6667, 0.4931], ["Ga", 0.3333, 0.1667, 0.4931], ["Ga", 0.5, 0.5, 0.4931], ["Ga", 0.6667, 0.8333, 0.4931], ["Ga", 0.5, 0.0, 0.4931], ["Ga", 0.6667, 0.3333, 0.4931], ["Ga", 0.8333, 0.6667, 0.4931], ["Ga", 0.8333, 0.1667, 0.4931], ["N", 0.1667, 0.6667, 0.4793], ["N", 0.3333, 1.0, 0.4793], ["N", 0.1667, 0.1667, 0.4793], ["N", 0.3333, 0.5, 0.4793], ["N", 0.5, 0.8333, 0.4793], ["N", 0.5, 0.3333, 0.4793], ["N", 0.6667, 0.6667, 0.4793], ["N", 0.8333, 1.0, 0.4793], ["N", 0.6667, 0.1667, 0.4793], ["N", 0.8333, 0.5, 0.4793], ["N", 0.0, 0.8333, 0.4793], ["N", 1.0, 0.3333, 0.4793], ["Ga", 0.1667, 0.6667, 0.4371], ["Ga", 0.3333, 1.0, 0.4371], ["Ga", 0.1667, 0.1667, 0.4371], ["Ga", 0.3333, 0.5, 0.4371], ["Ga", 0.5, 0.8333, 0.4371], ["Ga", 0.5, 0.3333, 0.4371], ["Ga", 0.6667, 0.6667, 0.4371], ["Ga", 0.8333, 1.0, 0.4371], ["Ga", 0.6667, 0.1667, 0.4371], ["Ga", 0.8333, 0.5, 0.4371], ["Ga", 0.0, 0.8333, 0.4371], ["Ga", 1.0, 0.3333, 0.4371], ["N", 0.0, 0.5, 0.4233], ["N", 0.1667, 0.8333, 0.4233], ["N", 0.0, 0.0, 0.4233], ["N", 0.1667, 0.3333, 0.4233], ["N", 0.3333, 0.6667, 0.4233], ["N", 0.3333, 0.1667, 0.4233], ["N", 0.5, 0.5, 0.4233], ["N", 0.6667, 0.8333, 0.4233], ["N", 0.5, 0.0, 0.4233], ["N", 0.6667, 0.3333, 0.4233], ["N", 0.8333, 0.6667, 0.4233], ["N", 0.8333, 0.1667, 0.4233], ["Ga", 0.0, 0.5, 0.3811], ["Ga", 0.1667, 0.8333, 0.3811], ["Ga", 0.0, 0.0, 0.3811], ["Ga", 0.1667, 0.3333, 0.3811], ["Ga", 0.3333, 0.6667, 0.3811], ["Ga", 0.3333, 0.1667, 0.3811], ["Ga", 0.5, 0.5, 0.3811], ["Ga", 0.6667, 0.8333, 0.3811], ["Ga", 0.5, 0.0, 0.3811], ["Ga", 0.6667, 0.3333, 0.3811], ["Ga", 0.8333, 0.6667, 0.3811], ["Ga", 0.8333, 0.1667, 0.3811], ["N", 0.1667, 0.6667, 0.3673], ["N", 0.3333, 1.0, 0.3673], ["N", 0.1667, 0.1667, 0.3673], ["N", 0.3333, 0.5, 0.3673], ["N", 0.5, 0.8333, 0.3673], ["N", 0.5, 0.3333, 0.3673], ["N", 0.6667, 0.6667, 0.3673], ["N", 0.8333, 1.0, 0.3673], ["N", 0.6667, 0.1667, 0.3673], ["N", 0.8333, 0.5, 0.3673], ["N", 0.0, 0.8333, 0.3673], ["N", 1.0, 0.3333, 0.3673], ["H", 0.3333, 1.0, 0.3453], ["H", 0.1667, 0.1667, 0.3453], ["H", 0.3333, 0.5, 0.3453], ["H", 0.5, 0.8333, 0.3453], ["H", 0.6667, 0.6667, 0.3453], ["H", 0.6667, 0.1667, 0.3453], ["H", 0.8333, 0.5, 0.3453], ["H", 0.0, 0.8333, 0.3453], ["H", 1.0, 0.3333, 0.3453], ["Ga", 0.9985, 0.4959, 0.0], ["Ga", 0.166, 0.8312, 0.9997], ["Ga", 0.0016, 0.997, 0.0003], ["Ga", 0.1652, 0.3324, 0.0034], ["Ga", 0.3335, 0.6681, 0.0011], ["Ga", 0.3357, 0.1699, 0.9982], ["Ga", 0.5036, 0.5035, 0.9974], ["Ga", 0.6704, 0.8345, 0.0018], ["Ga", 0.506, 0.001, 0.9986], ["Ga", 0.6657, 0.3313, 0.0006], ["Ga", 0.8354, 0.6632, 0.0012], ["Ga", 0.8357, 0.1675, 0.0017], ["N", 0.1635, 0.6642, 0.0143], ["N", 0.3366, 0.0008, 0.0114], ["N", 0.1672, 0.1639, 0.0141], ["N", 0.3367, 0.5019, 0.0137], ["N", 0.5025, 0.8344, 0.014], ["N", 0.5007, 0.3363, 0.0133], ["N", 0.6687, 0.666, 0.0133], ["N", 0.8377, 0.0009, 0.0146], ["N", 0.6677, 0.1657, 0.0144], ["N", 0.8344, 0.4974, 0.0146], ["N", 0.001, 0.8308, 0.0146], ["N", 0.9997, 0.3337, 0.0153], ["Ga", 0.1655, 0.6661, 0.0559], ["Ga", 0.3341, 0.0005, 0.0548], ["Ga", 0.1668, 0.1655, 0.0559], ["Ga", 0.3349, 0.5009, 0.0558], ["Ga", 0.5003, 0.8341, 0.056], ["Ga", 0.4999, 0.3342, 0.0553], ["Ga", 0.6664, 0.6657, 0.0557], ["Ga", 0.8346, 0.0004, 0.0563], ["Ga", 0.6665, 0.1665, 0.056], ["Ga", 0.8337, 0.4995, 0.0561], ["Ga", 0.0002, 0.8329, 0.0562], ["Ga", 0.9996, 0.3339, 0.0567], ["N", 0.0, 0.5, 0.0698], ["N", 0.1667, 0.8333, 0.0698], ["N", 0.0, 0.0, 0.0698], ["N", 0.1667, 0.3333, 0.0698], ["N", 0.3333, 0.6667, 0.0698], ["N", 0.3333, 0.1667, 0.0698], ["N", 0.5, 0.5, 0.0698], ["N", 0.6667, 0.8333, 0.0698], ["N", 0.5, 0.0, 0.0698], ["N", 0.6667, 0.3333, 0.0698], ["N", 0.8333, 0.6667, 0.0698], ["N", 0.8333, 0.1667, 0.0698], ["Ga", 0.0, 0.5, 0.112], ["Ga", 0.1667, 0.8333, 0.112], ["Ga", 0.0, 0.0, 0.112], ["Ga", 0.1667, 0.3333, 0.112], ["Ga", 0.3333, 0.6667, 0.112], ["Ga", 0.3333, 0.1667, 0.112], ["Ga", 0.5, 0.5, 0.112], ["Ga", 0.6667, 0.8333, 0.112], ["Ga", 0.5, 0.0, 0.112], ["Ga", 0.6667, 0.3333, 0.112], ["Ga", 0.8333, 0.6667, 0.112], ["Ga", 0.8333, 0.1667, 0.112], ["N", 0.1667, 0.6667, 0.1258], ["N", 0.3333, 1.0, 0.1258], ["N", 0.1667, 0.1667, 0.1258], ["N", 0.3333, 0.5, 0.1258], ["N", 0.5, 0.8333, 0.1258], ["N", 0.5, 0.3333, 0.1258], ["N", 0.6667, 0.6667, 0.1258], ["N", 0.8333, 1.0, 0.1258], ["N", 0.6667, 0.1667, 0.1258], ["N", 0.8333, 0.5, 0.1258], ["N", 0.0, 0.8333, 0.1258], ["N", 1.0, 0.3333, 0.1258], ["Ga", 0.1667, 0.6667, 0.168], ["Ga", 0.3333, 1.0, 0.168], ["Ga", 0.1667, 0.1667, 0.168], ["Ga", 0.3333, 0.5, 0.168], ["Ga", 0.5, 0.8333, 0.168], ["Ga", 0.5, 0.3333, 0.168], ["Ga", 0.6667, 0.6667, 0.168], ["Ga", 0.8333, 1.0, 0.168], ["Ga", 0.6667, 0.1667, 0.168], ["Ga", 0.8333, 0.5, 0.168], ["Ga", 0.0, 0.8333, 0.168], ["Ga", 1.0, 0.3333, 0.168], ["N", 0.0, 0.5, 0.1818], ["N", 0.1667, 0.8333, 0.1818], ["N", 0.0, 0.0, 0.1818], ["N", 0.1667, 0.3333, 0.1818], ["N", 0.3333, 0.6667, 0.1818], ["N", 0.3333, 0.1667, 0.1818], ["N", 0.5, 0.5, 0.1818], ["N", 0.6667, 0.8333, 0.1818], ["N", 0.5, 0.0, 0.1818], ["N", 0.6667, 0.3333, 0.1818], ["N", 0.8333, 0.6667, 0.1818], ["N", 0.8333, 0.1667, 0.1818], ["Ga", 0.0, 0.5, 0.2241], ["Ga", 0.1667, 0.8333, 0.2241], ["Ga", 0.0, 0.0, 0.2241], ["Ga", 0.1667, 0.3333, 0.2241], ["Ga", 0.3333, 0.6667, 0.2241], ["Ga", 0.3333, 0.1667, 0.2241], ["Ga", 0.5, 0.5, 0.2241], ["Ga", 0.6667, 0.8333, 0.2241], ["Ga", 0.5, 0.0, 0.2241], ["Ga", 0.6667, 0.3333, 0.2241], ["Ga", 0.8333, 0.6667, 0.2241], ["Ga", 0.8333, 0.1667, 0.2241], ["N", 0.1667, 0.6667, 0.2379], ["N", 0.3333, 1.0, 0.2379], ["N", 0.1667, 0.1667, 0.2379], ["N", 0.3333, 0.5, 0.2379], ["N", 0.5, 0.8333, 0.2379], ["N", 0.5, 0.3333, 0.2379], ["N", 0.6667, 0.6667, 0.2379], ["N", 0.8333, 1.0, 0.2379], ["N", 0.6667, 0.1667, 0.2379], ["N", 0.8333, 0.5, 0.2379], ["N", 0.0, 0.8333, 0.2379], ["N", 1.0, 0.3333, 0.2379], ["H", 0.3333, 1.0, 0.2599], ["H", 0.1667, 0.1667, 0.2599], ["H", 0.3333, 0.5, 0.2599], ["H", 0.5, 0.8333, 0.2599], ["H", 0.6667, 0.6667, 0.2599], ["H", 0.6667, 0.1667, 0.2599], ["H", 0.8333, 0.5, 0.2599], ["H", 0.0, 0.8333, 0.2599], ["H", 1.0, 0.3333, 0.2599], ["Hf", 0.1432, 0.7735, 0.7646], ["O", 0.1798, 0.1164, 0.8018], ["O", 0.4516, 0.1828, 0.7971], ["O", 0.2659, 0.2325, 0.7542], ["O", 0.1688, 0.4929, 0.9233], ["O", 0.4738, 0.4762, 0.6452], ["Hf", 0.1058, 0.9213, 0.6765], ["Hf", 0.9698, 0.9917, 0.8175], ["Nb", 0.5053, 0.7649, 0.6753], ["O", 0.4589, 0.7811, 0.843], ["O", 0.2595, 0.9458, 0.7917], ["O", 0.0834, 0.9408, 0.8457], ["O", 0.6661, 0.3931, 0.6454], ["N", 0.5774, 0.9354, 0.6966], ["O", 0.315, 0.6675, 0.6968], ["N", 0.679, 0.4886, 0.9048], ["Nb", 0.5418, 0.6131, 0.7662], ["O", 0.3104, 0.9286, 0.8584], ["O", 0.9355, 0.147, 0.6951], ["O", 0.6925, 0.8583, 0.9623], ["O", 0.1336, 0.8076, 0.6427], ["O", 0.045, 0.4949, 0.6419], ["O", 0.349, 0.7141, 0.6432], ["O", 0.315, 0.6965, 0.9631], ["O", 0.1865, 0.7018, 0.8], ["O", 0.9475, 0.0829, 0.8583], ["O", 0.9193, 0.6403, 0.8566], ["N", 0.0372, 0.4742, 0.6943], ["Hf", 0.3149, 0.3447, 0.9409], ["O", 0.9345, 0.9043, 0.701], ["O", 0.834, 0.3316, 0.8455], ["Nb", 0.2035, 0.5196, 0.8818], ["O", 0.5705, 0.8676, 0.9094], ["Nb", 0.6033, 0.7235, 0.8312], ["O", 0.1116, 0.3326, 0.7509], ["Nb", 0.6207, 0.6142, 0.9086], ["Nb", 0.9714, 0.8109, 0.9364], ["O", 0.9595, 0.048, 0.7534], ["Hf", 0.9014, 0.8504, 0.7483], ["O", 0.6896, 0.7618, 0.7493], ["Nb", 0.6827, 0.9867, 0.9394], ["O", 0.3363, 0.2028, 0.9596], ["O", 0.6457, 0.6123, 0.8037], ["Hf", 0.8284, 0.9678, 0.6721], ["N", 0.1679, 0.3231, 0.6434], ["Hf", 0.837, 0.188, 0.8699], ["N", 0.1914, 0.3556, 0.6975], ["O", 0.0483, 0.3411, 0.8814], ["O", 0.6796, 0.3385, 0.9619], ["Hf", 0.0918, 0.1669, 0.7234], ["N", 0.2886, 0.1937, 0.8643], ["O", 0.4953, 0.3747, 0.6948], ["Hf", 0.3152, 0.2994, 0.6691], ["Hf", 0.7831, 0.4509, 0.867], ["Hf", 0.4235, 0.3995, 0.8608], ["N", 0.0999, 0.5787, 0.7456], ["Hf", 0.29, 0.0614, 0.8319], ["O", 0.1396, 0.8078, 0.9598], ["Nb", 0.5438, 0.3872, 0.8046], ["O", 0.1899, 0.4591, 0.8018], ["O", 0.155, 0.3332, 0.9639], ["N", 0.597, 0.3923, 0.8434], ["O", 0.8505, 0.1653, 0.9621], ["O", 0.3839, 0.5606, 0.743], ["Hf", 0.0995, 0.0898, 0.8831], ["Nb", 0.1781, 0.6733, 0.9364], ["Nb", 0.9427, 0.5412, 0.7207], ["O", 0.9421, 0.8449, 0.7894], ["O", 0.8392, 0.1103, 0.9111], ["Nb", 0.1688, 0.2886, 0.7886], ["O", 0.9821, 0.9734, 0.6467], ["O", 0.8447, 0.6458, 0.9613], ["O", 0.6284, 0.0733, 0.8693], ["O", 0.7809, 0.3719, 0.7346], ["O", 0.1502, 0.9535, 0.744], ["Nb", 0.6619, 0.5414, 0.6676], ["O", 0.0878, 0.9212, 0.9026], ["N", 0.606, 0.6445, 0.8674], ["O", 0.3018, 0.9281, 0.6861], ["O", 0.9971, 0.9537, 0.9615], ["O", 0.7556, 0.8906, 0.8246], ["N", 0.6222, 0.6965, 0.6835], ["O", 0.1999, 0.1176, 0.6942], ["O", 0.9435, 0.6875, 0.7466], ["Nb", 0.2718, 0.6304, 0.8214], ["O", 0.8052, 0.6761, 0.6445], ["Nb", 0.3177, 0.0966, 0.7636], ["O", 0.837, 0.351, 0.9038], ["Hf", 0.8172, 0.4686, 0.9361], ["O", 0.9902, 0.4767, 0.959], ["N", 0.1525, 0.6117, 0.8539], ["Nb", 0.0332, 0.3204, 0.6684], ["O", 0.4003, 0.4576, 0.9026], ["O", 0.555, 0.0154, 0.9594], ["N", 0.2738, 0.7432, 0.9009], ["O", 0.8662, 0.1628, 0.6462], ["O", 0.7533, 0.5291, 0.7017], ["Hf", 0.9977, 0.2901, 0.9322], ["Hf", 0.4618, 0.8939, 0.8765], ["O", 0.3043, 0.1465, 0.644], ["Nb", 0.4353, 0.9687, 0.714], ["N", 0.473, 0.1487, 0.7331], ["Hf", 0.0989, 0.7638, 0.8756], ["O", 0.1291, 0.2141, 0.9166], ["O", 0.4895, 0.514, 0.9573], ["O", 0.0467, 0.7202, 0.6936], ["N", 0.3774, 0.3775, 0.8115], ["O", 0.3197, 0.5083, 0.8525], ["N", 0.0017, 0.6595, 0.9149], ["N", 0.5722, 0.4475, 0.7583], ["O", 0.4614, 0.6747, 0.7971], ["Hf", 0.1636, 0.6652, 0.668], ["O", 0.3354, 0.853, 0.744], ["Nb", 0.2023, 0.503, 0.725], ["Nb", 0.6019, 0.3594, 0.727], ["O", 0.9985, 0.1859, 0.8052], ["O", 0.6582, 0.8789, 0.6429], ["O", 0.7991, 0.776, 0.9176]]}, "definitions": "The barrier for holes is the channel's valence edge less the insulator's, and that for electrons is the insulator's conduction edge less the channel's. By our own rule, the glass's valence edge passes over one filled level for every 20 anions, which in oxides usually puts it 0.2 to 0.7 eV under the highest, and with nitrogen can put it further. Its conduction edge passes over up to as many empty levels that are spread over fewer than ten atoms.", "run_times": ["r²SCAN and HSE06 on the channel's crystal (4 atoms): 11 s on 16 vCPUs (Intel Xeon).", "melt, quench and vibrations of the glass with PET-MAD, 6 runs (103 atoms): 875 to 1,107 s each on 4 vCPUs (Intel Xeon).", "r²SCAN relaxation of the glass in the DFT code, 6 runs (103 atoms): 410 to 1,751 s each on 16 vCPUs (AMD EPYC, Intel Xeon).", "levels of the glass in the DFT code, once with HSE06 and twice with dielectric-dependent PBE0, 6 runs (103 atoms): 524 to 1,019 s each on 16 vCPUs (Intel Xeon).", "melt and quench of the insulator on the channel with PET-MAD, 10 runs (286 atoms): 669 to 1,629 s each on 16 vCPUs (AMD EPYC, Intel Xeon).", "r²SCAN relaxation of the stack in the DFT code, 10 runs (376 atoms): 386 to 1,459 s each on 16 vCPUs (AMD EPYC, Intel Xeon)."]}